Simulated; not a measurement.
{"formula": "V3Pd13", "space_group": "Amm2", "property": "Bader charges", "method": {"name": "r²SCAN, with Bader's analysis of the density", "program": "our DFT code", "known_error": "In our tests on over 100 crystals, our DFT code's and VASP's mean charges of an element differed by 0.01 e in the median, and by about 0.3 e at most, in perchlorates, where our DFT code's match a calculation with all the electrons."}, "notes": ["Sites are numbered by element in the order of the structure's list, and are given only where an element's atoms differ by 0.05 e or more.", "A Bader charge is not an oxidation state: in a salt it's usually smaller, and in an alloy it also counts how the atoms share the space.", "Our own script averages the atoms' charges, and gives any maximum of the density on a bond between two like atoms of a non-metal or metalloid to those atoms.", "Electrons between the atoms, as in an electride, count as an atom's unless the density has a maximum there.", "The remaining notes are on the crystal's structure and ground state.", "r²SCAN can give a metal moments that are too large, or that the real one lacks, and can choose the wrong order."], "caution": "The crystal's structure or ground state is in some doubt; see the notes after the results.", "values": {"mean_charges_e": {"V": 1.25, "Pd": -0.29}, "charges_of_unlike_sites_e": {"Pd1": -0.22, "Pd2": -0.23, "Pd3": -0.27, "Pd4": -0.18, "Pd5": -0.44, "Pd6": -0.26, "Pd7": -0.32}, "mean_basin_volumes_Å3": {"V": 10.2, "Pd": 15.7}}, "structure": {"cell": {"a": 7.746, "b": 7.698, "c": 7.862}, "sites": [["V", "2a", 0, 0, 0], ["V", "4c", 0.2588, 0, 0.2679], ["Pd", "2a", 0, 0, 0.5084], ["Pd", "2b", 0.5, 0, 0.0211], ["Pd", "2b", 0.5, 0, 0.5133], ["Pd", "4c", 0.2413, 0, 0.7653], ["Pd", "4d", 0, 0.2321, 0.2576], ["Pd", "4e", 0.5, 0.2463, 0.2663], ["Pd", "8f", 0.2459, 0.2439, 0.015]], "relaxed_in": "r²SCAN", "starting_structure": "a calculated one from the Alexandria database"}, "ground_state": {"method": "r²SCAN", "program": "our DFT code", "energy_above_hull_meV_per_atom": 21, "magnetic_order": "antiferromagnetic", "kind_of_order_is_decided_in_this_method": false}, "notes_on_the_results": {"notes": ["The remaining notes are on the crystal's structure and ground state.", "The magnetic order is undecided, since the lowest states are too close to rank with confidence."]}, "run_times": {"this_property": ["Our DFT code, r²SCAN single point with Bader charges (32 atoms, 196 k-points, spin-polarised): 5.2 min on 16 vCPUs (AMD EPYC)."]}}